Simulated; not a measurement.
{"formula": "BiCdSe2Br", "space_group": "C2/m", "property": "effective masses", "method": {"name": "r²SCAN+rVV10 without spin–orbit coupling or phonons, as the bare bands' conductivity masses, averaged over each edge's carriers at 300 K", "program": "The DFT code and BoltzTraP2 26.3.1", "known_error": "Without spin–orbit coupling, masses in compounds of Tl, Pb, Bi, Po or At can be far off, and in our tests on two lead chalcogenides were about four times the measured ones or more."}, "notes": ["A carrier's mass is the harmonic mean over directions.", "The distance to the next band is the least at one k-point, among the states within 0.1 eV of the edge.", "Spin–orbit coupling on its heavy atoms can change the masses markedly.", "Coordinates of k are in the reciprocal axes of the conventional cell.", "The remaining notes are on the crystal's structure and ground state.", "Without spin–orbit coupling, the gap in r²SCAN+rVV10 of a compound of Pb, Bi or Po can be far wider than the real one, as it is in PbTe and Bi₂Te₃.", "With spin–orbit coupling a gap in r²SCAN+rVV10 is usually too narrow, so it needn't be nearer the real one than the gap without."], "structure": {"cell": {"a": 13.326, "b": 4.122, "c": 9.916, "beta": 90.33}, "sites": [["Bi", "4i", 0.2773, 0, 0.3013], ["Cd", "2a", 0, 0, 0], ["Cd", "2c", 0, 0, 0.5], ["Se", "4i", 0.082, 0, 0.7495], ["Se", "4i", 0.3579, 0, 0.556], ["Br", "4i", 0.3641, 0, 0.9272]], "relaxed_in": "r²SCAN+rVV10", "starting_structure": "a calculated one from the Alexandria database"}, "values": {"electron_mass_mₑ": 0.31, "electron_masses_by_direction_mₑ": {"along b": 0.17, "at 6° from the normal to the ab plane": 0.32, "at 6° from a": 1.7}, "electron_density_of_states_mass_mₑ": 0.47, "effective_density_of_conduction_states_at_300_K_per_cm3": 8e+18, "conduction_bottom_at": "zone-boundary point k = (1, 0, 0)", "distance_to_the_next_conduction_band_eV": 0.58, "hole_mass_mₑ": 0.79, "hole_masses_by_direction_mₑ": {"along b": 0.56, "along a": 0.74, "along c": 1.5}, "hole_density_of_states_mass_mₑ": 1.4, "effective_density_of_valence_states_at_300_K_per_cm3": 4.3e+19, "valence_top_at": "zone-boundary point k = (1, 0, 0)", "distance_to_the_next_valence_band_eV": 0.05}, "ground_state": {"method": "r²SCAN+rVV10", "program": "dft", "energy_above_hull_meV_per_atom": 0, "magnetic_order": "none"}, "run_times": {"this_property": ["r²SCAN+rVV10 single point with band energies, 5 runs (10 atoms, 40 k-points): from 13 s (bands at 64 k-points) to 26 s (bands at 320 k-points) on 16 vCPUs (Intel Xeon), summing to 82 s.", "BoltzTraP2, band interpolation and Boltzmann transport (10 atoms, 4 bands, 566 irreducible k-points): 8 s on 4 vCPUs (Intel Xeon).", "Together these used 22 vCPU-minutes."]}}